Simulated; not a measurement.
{"series": "on several surfaces: first Hf(NEtMe)₄ binds at X–H and loses NEtMe as HNEtMe; and in this step O₃ enters a C–H bond of the grafted group's NEtMe", "what_changes": "the surface", "about": "These values are gathered from the members' own records, and the series may have further members that aren't given here. A pair of members is compared in the methods that have both. The methods disagree on it if two put it in opposite orders, each by more than any stated margin, and it's otherwise too close to tell if one is within that margin. Signs are counted likewise. A percentage is null where the mean size is within the margin. Agreement between methods doesn't show that they're right.", "quantities": [{"quantity": "the barrier from the lowest earlier minimum on the surface to the saddle, in eV", "methods_and_checks": ["Plane-wave PAW DFT on slabs in the DFT code, with no zero-point terms. A learned potential proposed the structures, r²SCAN+rVV10 converged them, and any other method is a single point on those. This sort of step hasn't been checked against measurements. Where 17 of our saddles' energies from the gas were set against experiments, mostly for small molecules on silicon and metals, r²SCAN+rVV10 was off by 0.38 eV on average (70% of their mean size), and too low in 16. On the same structures the error was 0.30 eV (55%) in rev-vdW-DF2, 0.28 eV (51%) in RPBE. RPBE has no dispersion term, so can put a state that dispersion binds, as it does a large adsorbed molecule, far too high. The methods' agreement is therefore also counted without it."], "members": [{"member": "hydroxylated monoclinic HfO₂(-111), with 2.3 terminal OH and 2.3 bridging OH per nm²", "note": "Its own record lists a doubt. Its barrier is out of a deeper well, in which a bond has already changed.", "r²SCAN+rVV10": 0.79, "HSE06-D3(BJ)": 0.85, "rev-vdW-DF2": 0.76, "RPBE": 0.85}, {"member": "α-cristobalite SiO₂(101) with 4.9 single silanols per nm²", "note": "Its own record lists a doubt. The program warned of one of its states in rev-vdW-DF2 and RPBE.", "r²SCAN+rVV10": 0.65, "HSE06-D3(BJ)": 0.5, "rev-vdW-DF2": 0.34, "RPBE": 0.28}], "agreement": {"margin": 0.03, "all methods but RPBE": {"on_each_member's_sign": {"agree": 2, "disagree": 0}, "on_each_pair's_order": {"agree": 1, "disagree": 0}}, "all methods": {"on_each_member's_sign": {"agree": 2, "disagree": 0}, "on_each_pair's_order": {"agree": 1, "disagree": 0}}, "HSE06-D3(BJ) against r²SCAN+rVV10": {"on_each_member's_sign": {"agree": 2, "disagree": 0}, "on_each_pair's_order": {"agree": 1, "disagree": 0}, "mean_difference": -0.045, "mean_absolute_difference_as_percent_of_the_mean_size": 14.6, "mean_absolute_difference_in_changes_between_members_as_percent_of_their_mean_size": 150.0}, "rev-vdW-DF2 against r²SCAN+rVV10": {"on_each_member's_sign": {"agree": 2, "disagree": 0}, "on_each_pair's_order": {"agree": 1, "disagree": 0}, "mean_difference": -0.17, "mean_absolute_difference_as_percent_of_the_mean_size": 23.6, "mean_absolute_difference_in_changes_between_members_as_percent_of_their_mean_size": 200.0}, "RPBE against r²SCAN+rVV10": {"on_each_member's_sign": {"agree": 2, "disagree": 0}, "on_each_pair's_order": {"agree": 1, "disagree": 0}, "mean_difference": -0.155, "mean_absolute_difference_as_percent_of_the_mean_size": 29.9, "mean_absolute_difference_in_changes_between_members_as_percent_of_their_mean_size": 307.1}}}, {"quantity": "the largest rise on the whole way from the reactants to the products, any desorption included, in eV", "methods_and_checks": ["Plane-wave PAW DFT on slabs in the DFT code, with no zero-point terms. A learned potential proposed the structures, r²SCAN+rVV10 converged them, and any other method is a single point on those. This sort of step hasn't been checked against measurements. Where 17 of our saddles' energies from the gas were set against experiments, mostly for small molecules on silicon and metals, r²SCAN+rVV10 was off by 0.38 eV on average (70% of their mean size), and too low in 16. On the same structures the error was 0.30 eV (55%) in rev-vdW-DF2, 0.28 eV (51%) in RPBE. RPBE has no dispersion term, so can put a state that dispersion binds, as it does a large adsorbed molecule, far too high. The methods' agreement is therefore also counted without it."], "members": [{"member": "hydroxylated monoclinic HfO₂(-111), with 2.3 terminal OH and 2.3 bridging OH per nm²", "note": "Its own record lists a doubt. Its barrier is out of a deeper well, in which a bond has already changed.", "r²SCAN+rVV10": 0.79, "HSE06-D3(BJ)": 0.85, "rev-vdW-DF2": 0.76, "RPBE": 0.85}, {"member": "α-cristobalite SiO₂(101) with 4.9 single silanols per nm²", "note": "Its own record lists a doubt. The program warned of one of its states in rev-vdW-DF2 and RPBE.", "r²SCAN+rVV10": 0.65, "HSE06-D3(BJ)": 0.5, "rev-vdW-DF2": 0.34, "RPBE": 0.28}], "agreement": {"margin": 0.03, "all methods but RPBE": {"on_each_member's_sign": {"agree": 2, "disagree": 0}, "on_each_pair's_order": {"agree": 1, "disagree": 0}}, "all methods": {"on_each_member's_sign": {"agree": 2, "disagree": 0}, "on_each_pair's_order": {"agree": 1, "disagree": 0}}, "HSE06-D3(BJ) against r²SCAN+rVV10": {"on_each_member's_sign": {"agree": 2, "disagree": 0}, "on_each_pair's_order": {"agree": 1, "disagree": 0}, "mean_difference": -0.045, "mean_absolute_difference_as_percent_of_the_mean_size": 14.6, "mean_absolute_difference_in_changes_between_members_as_percent_of_their_mean_size": 150.0}, "rev-vdW-DF2 against r²SCAN+rVV10": {"on_each_member's_sign": {"agree": 2, "disagree": 0}, "on_each_pair's_order": {"agree": 1, "disagree": 0}, "mean_difference": -0.17, "mean_absolute_difference_as_percent_of_the_mean_size": 23.6, "mean_absolute_difference_in_changes_between_members_as_percent_of_their_mean_size": 200.0}, "RPBE against r²SCAN+rVV10": {"on_each_member's_sign": {"agree": 2, "disagree": 0}, "on_each_pair's_order": {"agree": 1, "disagree": 0}, "mean_difference": -0.155, "mean_absolute_difference_as_percent_of_the_mean_size": 29.9, "mean_absolute_difference_in_changes_between_members_as_percent_of_their_mean_size": 307.1}}}, {"quantity": "the saddle's energy from the gas, in eV", "methods_and_checks": ["Plane-wave PAW DFT on slabs in the DFT code, with no zero-point terms. A learned potential proposed the structures, r²SCAN+rVV10 converged them, and any other method is a single point on those. This sort of step hasn't been checked against measurements. Where 17 of our saddles' energies from the gas were set against experiments, mostly for small molecules on silicon and metals, r²SCAN+rVV10 was off by 0.38 eV on average (70% of their mean size), and too low in 16. On the same structures the error was 0.30 eV (55%) in rev-vdW-DF2, 0.28 eV (51%) in RPBE. RPBE has no dispersion term, so can put a state that dispersion binds, as it does a large adsorbed molecule, far too high. The methods' agreement is therefore also counted without it."], "members": [{"member": "hydroxylated monoclinic HfO₂(-111), with 2.3 terminal OH and 2.3 bridging OH per nm²", "note": "Its own record lists a doubt. Its barrier is out of a deeper well, in which a bond has already changed.", "r²SCAN+rVV10": -1.11, "HSE06-D3(BJ)": -0.67, "rev-vdW-DF2": -0.9, "RPBE": -0.06}, {"member": "α-cristobalite SiO₂(101) with 4.9 single silanols per nm²", "note": "Its own record lists a doubt.", "r²SCAN+rVV10": -1.18, "HSE06-D3(BJ)": -0.82, "rev-vdW-DF2": -1.11, "RPBE": -0.6}], "agreement": {"margin": 0.03, "all methods but RPBE": {"on_each_member's_sign": {"agree": 2, "disagree": 0}, "on_each_pair's_order": {"agree": 1, "disagree": 0}}, "all methods": {"on_each_member's_sign": {"agree": 2, "disagree": 0}, "on_each_pair's_order": {"agree": 1, "disagree": 0}}, "HSE06-D3(BJ) against r²SCAN+rVV10": {"on_each_member's_sign": {"agree": 2, "disagree": 0}, "on_each_pair's_order": {"agree": 1, "disagree": 0}, "mean_difference": 0.4, "mean_absolute_difference_as_percent_of_the_mean_size": 34.9, "mean_absolute_difference_in_changes_between_members_as_percent_of_their_mean_size": 114.3}, "rev-vdW-DF2 against r²SCAN+rVV10": {"on_each_member's_sign": {"agree": 2, "disagree": 0}, "on_each_pair's_order": {"agree": 1, "disagree": 0}, "mean_difference": 0.14, "mean_absolute_difference_as_percent_of_the_mean_size": 12.2, "mean_absolute_difference_in_changes_between_members_as_percent_of_their_mean_size": 200.0}, "RPBE against r²SCAN+rVV10": {"on_each_member's_sign": {"agree": 2, "disagree": 0}, "on_each_pair's_order": {"agree": 1, "disagree": 0}, "mean_difference": 0.815, "mean_absolute_difference_as_percent_of_the_mean_size": 71.2, "mean_absolute_difference_in_changes_between_members_as_percent_of_their_mean_size": 671.4}}}, {"quantity": "the adsorption energy, in eV", "methods_and_checks": ["Plane-wave PAW DFT on slabs in the DFT code, with no zero-point terms. A learned potential proposed the structures, r²SCAN+rVV10 converged them, and any other method is a single point on those. This sort of step hasn't been checked against measurements. Where 17 of our saddles' energies from the gas were set against experiments, mostly for small molecules on silicon and metals, r²SCAN+rVV10 was off by 0.38 eV on average (70% of their mean size), and too low in 16. On the same structures the error was 0.30 eV (55%) in rev-vdW-DF2, 0.28 eV (51%) in RPBE. RPBE has no dispersion term, so can put a state that dispersion binds, as it does a large adsorbed molecule, far too high. The methods' agreement is therefore also counted without it."], "members": [{"member": "hydroxylated monoclinic HfO₂(-111), with 2.3 terminal OH and 2.3 bridging OH per nm²", "note": "Its own record lists a doubt. Its barrier is out of a deeper well, in which a bond has already changed. In its adsorbed state the surface is already a radical, so the gas has begun to react.", "r²SCAN+rVV10": -1.76, "HSE06-D3(BJ)": -1.33, "rev-vdW-DF2": -1.34, "RPBE": -0.6}, {"member": "α-cristobalite SiO₂(101) with 4.9 single silanols per nm²", "note": "Its own record lists a doubt. In its adsorbed state the surface is already a radical, so the gas has begun to react. The program warned of one of its states in rev-vdW-DF2 and RPBE.", "r²SCAN+rVV10": -1.83, "HSE06-D3(BJ)": -1.32, "rev-vdW-DF2": -1.45, "RPBE": -0.65}], "agreement": {"margin": 0.03, "all methods but RPBE": {"on_each_member's_sign": {"agree": 2, "disagree": 0}, "on_each_pair's_order": {"agree": 0, "disagree": 0, "too_close_to_tell": 1}}, "all methods": {"on_each_member's_sign": {"agree": 2, "disagree": 0}, "on_each_pair's_order": {"agree": 0, "disagree": 0, "too_close_to_tell": 1}}, "HSE06-D3(BJ) against r²SCAN+rVV10": {"on_each_member's_sign": {"agree": 2, "disagree": 0}, "on_each_pair's_order": {"agree": 0, "disagree": 0, "too_close_to_tell": 1}, "mean_difference": 0.47, "mean_absolute_difference_as_percent_of_the_mean_size": 26.2, "mean_absolute_difference_in_changes_between_members_as_percent_of_their_mean_size": 114.3}, "rev-vdW-DF2 against r²SCAN+rVV10": {"on_each_member's_sign": {"agree": 2, "disagree": 0}, "on_each_pair's_order": {"agree": 1, "disagree": 0}, "mean_difference": 0.4, "mean_absolute_difference_as_percent_of_the_mean_size": 22.3, "mean_absolute_difference_in_changes_between_members_as_percent_of_their_mean_size": 57.1}, "RPBE against r²SCAN+rVV10": {"on_each_member's_sign": {"agree": 2, "disagree": 0}, "on_each_pair's_order": {"agree": 1, "disagree": 0}, "mean_difference": 1.17, "mean_absolute_difference_as_percent_of_the_mean_size": 65.2, "mean_absolute_difference_in_changes_between_members_as_percent_of_their_mean_size": 28.6}}}, {"quantity": "the reaction energy, in eV", "methods_and_checks": ["Plane-wave PAW DFT on slabs in the DFT code, with no zero-point terms. A learned potential proposed the structures, r²SCAN+rVV10 converged them, and any other method is a single point on those. This sort of step hasn't been checked against measurements. Where 17 of our saddles' energies from the gas were set against experiments, mostly for small molecules on silicon and metals, r²SCAN+rVV10 was off by 0.38 eV on average (70% of their mean size), and too low in 16. On the same structures the error was 0.30 eV (55%) in rev-vdW-DF2, 0.28 eV (51%) in RPBE. RPBE has no dispersion term, so can put a state that dispersion binds, as it does a large adsorbed molecule, far too high. The methods' agreement is therefore also counted without it."], "members": [{"member": "hydroxylated monoclinic HfO₂(-111), with 2.3 terminal OH and 2.3 bridging OH per nm²", "note": "Its own record lists a doubt. Its barrier is out of a deeper well, in which a bond has already changed.", "r²SCAN+rVV10": -3.13, "HSE06-D3(BJ)": -2.92, "rev-vdW-DF2": -2.71, "RPBE": -1.61}, {"member": "α-cristobalite SiO₂(101) with 4.9 single silanols per nm²", "note": "Its own record lists a doubt.", "r²SCAN+rVV10": -2.38, "HSE06-D3(BJ)": -2.29, "rev-vdW-DF2": -2.07, "RPBE": -1.44}], "agreement": {"margin": 0.03, "all methods but RPBE": {"on_each_member's_sign": {"agree": 2, "disagree": 0}, "on_each_pair's_order": {"agree": 1, "disagree": 0}}, "all methods": {"on_each_member's_sign": {"agree": 2, "disagree": 0}, "on_each_pair's_order": {"agree": 1, "disagree": 0}}, "HSE06-D3(BJ) against r²SCAN+rVV10": {"on_each_member's_sign": {"agree": 2, "disagree": 0}, "on_each_pair's_order": {"agree": 1, "disagree": 0}, "mean_difference": 0.15, "mean_absolute_difference_as_percent_of_the_mean_size": 5.4, "mean_absolute_difference_in_changes_between_members_as_percent_of_their_mean_size": 16.0}, "rev-vdW-DF2 against r²SCAN+rVV10": {"on_each_member's_sign": {"agree": 2, "disagree": 0}, "on_each_pair's_order": {"agree": 1, "disagree": 0}, "mean_difference": 0.365, "mean_absolute_difference_as_percent_of_the_mean_size": 13.2, "mean_absolute_difference_in_changes_between_members_as_percent_of_their_mean_size": 14.7}, "RPBE against r²SCAN+rVV10": {"on_each_member's_sign": {"agree": 2, "disagree": 0}, "on_each_pair's_order": {"agree": 1, "disagree": 0}, "mean_difference": 1.23, "mean_absolute_difference_as_percent_of_the_mean_size": 44.6, "mean_absolute_difference_in_changes_between_members_as_percent_of_their_mean_size": 77.3}}}]}